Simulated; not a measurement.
{"formula": "Zr6NbRh2", "space_group": "C2/m", "property": "orbital make-up of the electronic states", "method": {"name": "r²SCAN, with Löwdin's projections of the states", "program": "our DFT code", "known_error": "In our tests on 61 crystals, our DFT code and VASP agreed within 0.05 eV on a centre and 1 point on a share nine times in ten, but another choice of orbitals often changes a share by 10 to 60% of itself, and typically moves a centre by 0.1 eV, or by 0.3 for an early metal's d and 0.7 for a metal's p."}, "notes": ["Our DFT code projects the states on free atoms' orbitals, made orthogonal by Löwdin's method, and our own script averages over energy, so counts and shares are approximate.", "A shell's centre is the mean energy of the middle 80% of its filled states, over all its element's atoms, and its marks are the means around their 10% and 90% points. Its count includes its share of the bonds, so a formally empty shell has one too.", "Energies are from the Fermi level, and states are counted down to −12 eV, or −17 for Zr 4d and Nb 4d. A shell may have gaps between its marks, so its centre is a mean and needn't be a level. Weight in a distant band can pull a mark far out, and the centre too.", "Densities of states are of both spins, and are converged to about 5%, except beside narrow peaks and in dips. Those at the Fermi level are averaged over about 0.1 eV, so beside a steep edge they take in its tail.", "The rest of the states lies in shells that aren't named, such as most elements' outer s, or in no orbital, as between the atoms. Most metals' empty p shells aren't projected on, so their neighbours' counts and shares take in part of that weight."], "values": {"filled_shells": {"Zr 4d": {"electrons_per_atom": 3.0, "centre_eV": -1.75, "lower_mark_eV": -3.7, "upper_mark_eV": -0.3}, "Nb 4d": {"electrons_per_atom": 4.4, "centre_eV": -1.31, "lower_mark_eV": -2.9, "upper_mark_eV": -0.3}, "Rh 4d": {"electrons_per_atom": 8.3, "centre_eV": -3.01, "lower_mark_eV": -3.9, "upper_mark_eV": -1.5}}, "states_at_the_fermi_level_per_eV_per_atom": 0.81, "mean_states_per_eV_per_atom_in_ranges_from_the_fermi_level": {"−1.5 to 0 eV": 1.09, "−0.3 to 0 eV": 0.98, "0 to 0.3 eV": 0.88, "0 to 1.5 eV": 1.01}, "shares_at_the_fermi_level_percent": {"Zr 4d": 65, "Nb 4d": 12, "Rh 4d": 9, "the rest": 14}, "states_at_the_fermi_level_per_eV_per_atom_of_its_element": {"Zr 4d": 0.78, "Nb 4d": 0.9, "Rh 4d": 0.31}}, "structure": {"cell": {"a": 10.553, "b": 4.716, "c": 8.782, "beta": 124.63}, "sites": [["Zr", "4i", 0.0315, 0, 0.353], ["Zr", "4i", 0.3285, 0, 0.1342], ["Zr", "4i", 0.3352, 0, 0.7794], ["Nb", "2a", 0, 0, 0], ["Rh", "4i", 0.3249, 0, 0.4419]], "relaxed_in": "r²SCAN", "starting_structure": "a calculated one from the Alexandria database"}, "ground_state": {"method": "r²SCAN", "program": "our DFT code", "energy_above_hull_meV_per_atom": 82, "magnetic_order": "none"}, "notes_on_the_results": {"notes": ["Within 1.5 eV of the Fermi level the density of states, per eV and atom and averaged over about 0.1 eV, is highest (1.27) at +0.95 eV. Within 1.5 eV of the Fermi level it is lowest (0.80) at +0.05 eV."]}, "run_times": {"this_property": ["Our DFT code, r²SCAN single point with density of states (9 atoms, 9×9×9 k-mesh, 16×16×16 k-mesh for the density of states): 87 s on 16 vCPUs (AMD EPYC)."]}}